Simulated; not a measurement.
{"formula": "NbMoS4", "space_group": "Pm", "property": "magnetic ground state among collinear orders", "method": {"name": "r²SCAN+rVV10", "program": "dft", "known_error": "On insulators without a U in our tests, it told rightly whether a magnet has a net moment or is an antiferromagnet in 124 of 135, missed measured ordered moments by 0.4 μB on average, and gave an order to 9 of 22 that really have none. Its competing phases and elements may have used one too. Put on one zero, their energies agreed within 0.13 meV per atom in nine of ten, but about one magnetic run in fifty ended in another state."}, "notes": ["The moments are spins alone, and a site's is that within a sphere whose radius is about 0.4 of its atom's shortest bond."], "caution": "Some of these results are doubtful; see the notes after them.", "structure": {"cell": {"a": 5.665, "b": 3.268, "c": 6.349, "beta": 107.42}, "sites": [["Nb", "1a", 0, 0, 0], ["Mo", "1b", 0.4888, 0.5, 0.9996], ["S", "1a", 0.5717, 0, 0.7485], ["S", "1a", 0.7401, 0, 0.2505], ["S", "1b", 0.0777, 0.5, 0.7407], ["S", "1b", 0.2514, 0.5, 0.2578]], "relaxed_in": "r²SCAN+rVV10", "starting_structure": "a calculated one from the Materials Project"}, "values": {"magnetic_order": "antiferromagnetic", "kind_of_order_is_decided_in_this_method": true, "net_moment_μB_per_formula_unit": 0.0, "site_moments_μB": {"Mo": [0.23, -0.23]}, "list_of_orders": [{"order": "spins opposed in all of the Mo–Mo pairs at 3.27 Å and half at 6.34 Å", "energy_meV_per_magnetic_atom": -11.5}, {"order": "spins opposed in all of the Mo–Mo pairs at 3.27 Å and none at 6.34 Å", "energy_meV_per_magnetic_atom": -11.2}, {"order": "the ground state's order (spins opposed in all of the Mo–Mo pairs at 3.27 Å and all at 6.34 Å)", "energy_meV_per_magnetic_atom": -9.1}, {"order": "no moments", "energy_meV_per_magnetic_atom": 0}]}, "ground_state": {"method": "r²SCAN+rVV10", "program": "dft", "energy_above_hull_meV_per_atom": 13}, "notes_on_the_results": {"notes": ["By their coarse meshes of k-points, the list's energies can be several meV off.", "Spins are opposed in all of the Mo–Mo pairs at 3.27 Å. The spins form alternating (1 1 −1) layers, 2.7 Å apart.", "This is the lowest state found from 11 collinear starts. The list's distances and energies, per Mo, are from rougher runs with fewer k-points, on the structure relaxed from parallel spins. With the two compared states relaxed and with the full k-points, this state lies 11.8 meV per Mo below the state without moments. The order that is lowest in the list ends 0.4 meV per Mo above this one.", "In r²SCAN+rVV10, a gap as narrow as this crystal's is often half the real one, or less."]}}